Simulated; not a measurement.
{"formula": "Ag2HgSnSe3S", "space_group": "Cm", "property": "Seebeck coefficient against doping and temperature", "of": {"carriers": "holes"}, "method": {"name": "Boltzmann equation at a constant relaxation time, on HSE06's bands with spin–orbit coupling, as our own script fitted them to its levels and r²SCAN's", "program": "The DFT code and BoltzTraP2 26.3.1", "known_error": "In our tests on five undoped semimetals at 300 K, it had the wrong sign in two, and missed the measured coefficients by 8 to 79 μV/K, while it gave another, Fe₂VAl, a false gap of about 1 eV. In later tests with the DFT code on ScAs and WSi₂, whose bands overlap by over 1 eV, it had the right signs, and missed their small coefficients by up to 7 μV/K. In our tests on 16 doped crystals with gaps under 1 eV in r²SCAN, it missed 66 measured coefficients by 20 μV/K in the median, and nine in ten by under 70."}, "notes": ["BoltzTraP2 interpolated the bands from 350 k-points that symmetry leaves distinct, and misses further points near the edges by about 3 meV.", "The undoped values hang on the gap, and the coefficient above all on the assumption that electrons and holes have the same relaxation time. At 300 and 600 K they hold only for a perfect crystal, since a real one's defects can outnumber so few carriers. At 300 K the coefficient can be tens of μV/K off, since the sums count no state over 18 kT from the Fermi level.", "Each mass is that of one parabolic band with as many holes and the same conductivity or Seebeck coefficient. Those are of the holes alone, and count the undoped crystal's own among them.", "The values without an axis are for grains of all orientations side by side. In so low a symmetry the axes are the conductivity's principal ones, which are found anew at each doping and temperature.", "While one sign of carrier conducts, the coefficient depends on how the relaxation time changes with energy, and not on its length. The second set of values has scattering in proportion to the density of states, which in doped crystals missed measurements by more, nearly always falling short, and sometimes had the wrong sign.", "Doping only moves the Fermi level in the static crystal's bands, which is crude at 10²¹ per cm³. Phonon drag and polarons are left out, and whether the crystal can be so doped or so heated isn't calculated.", "The remaining notes are on the crystal's structure and ground state.", "The ground state's two gaps alone don't show whether spin–orbit coupling has inverted the bands.", "r²SCAN+rVV10 puts Cu's and Ag's filled d levels too high, so such a compound's gap is typically 0.6 to 1.1 eV too narrow, and can close."], "caution": "Some of these results are doubtful; see the notes after them.", "structure": {"cell": {"a": 8.322, "b": 8.426, "c": 7.347, "beta": 124.2}, "sites": [["Ag", "4b", 0, 0.2289, 0], ["Hg", "2a", 0.5324, 0, 0.4838], ["Sn", "2a", 1.0208, 0, 0.4839], ["Se", "2a", 0.6487, 0, 0.2159], ["Se", "4b", 0.1242, 0.2418, 0.7356], ["S", "2a", 0.146, 0, 0.2554]], "relaxed_in": "r²SCAN+rVV10", "starting_structure": "a calculated one from the Open Quantum Materials Database"}, "values": {"net_doping_per_cm3": [1e+18, 1e+19, 1e+20, 1e+21], "seebeck_coefficient_microvolt_per_K": {"300 K": [486, 298, 146, 61], "600 K": [605, 431, 248, 112], "900 K": [-20, 473, 315, 151]}, "seebeck_coefficient_with_scattering_by_density_of_states_microvolt_per_K": {"300 K": [365, 185, 73, 10], "600 K": [56, 306, 146, 37], "900 K": [-348, -156, 192, 68]}, "seebeck_coefficient_by_axis_microvolt_per_K": {"best conducting": {"300 K": [493, 304, 146, 59], "600 K": [607, 429, 244, 111], "900 K": [32, 475, 311, 150]}, "second": {"300 K": [468, 282, 144, 63], "600 K": [598, 428, 249, 116], "900 K": [-57, 471, 319, 157]}, "third": {"300 K": [498, 307, 148, 61], "600 K": [609, 436, 252, 110], "900 K": [-39, 472, 316, 146]}}, "conductivity_over_relaxation_time_1e18_per_ohm_m_s": {"300 K": [0.042, 0.41, 3.8, 33], "600 K": [0.037, 0.36, 3.5, 31], "900 K": [0.12, 0.34, 3.2, 29]}, "conductivity_over_relaxation_time_by_axis_1e18_per_ohm_m_s": {"best conducting": {"300 K": [0.05, 0.49, 4.8, 39], "600 K": [0.046, 0.45, 4.4, 37], "900 K": [0.13, 0.41, 3.9, 34]}, "second": {"300 K": [0.042, 0.4, 3.4, 31], "600 K": [0.035, 0.34, 3.2, 29], "900 K": [0.12, 0.32, 3.0, 27]}, "third": {"300 K": [0.033, 0.33, 3.1, 30], "600 K": [0.031, 0.31, 3.0, 28], "900 K": [0.11, 0.29, 2.8, 25]}}, "undoped_seebeck_coefficient_microvolt_per_K": {"300 K": -729, "600 K": -353, "900 K": -226}, "undoped_seebeck_coefficient_with_scattering_by_density_of_states_microvolt_per_K": {"300 K": -968, "600 K": -473, "900 K": -302}, "undoped_seebeck_coefficient_by_axis_microvolt_per_K": {"best conducting": {"300 K": -751, "600 K": -376, "900 K": -244}, "second": {"300 K": -685, "600 K": -317, "900 K": -197}, "third": {"300 K": -755, "600 K": -367, "900 K": -236}}, "undoped_conductivity_over_relaxation_time_1e18_per_ohm_m_s": {"300 K": 1.6e-05, "600 K": 0.014, "900 K": 0.17}, "undoped_conductivity_over_relaxation_time_by_axis_1e18_per_ohm_m_s": {"best conducting": {"300 K": 1.8e-05, "600 K": 0.015, "900 K": 0.18}, "second": {"300 K": 1.7e-05, "600 K": 0.014, "900 K": 0.17}, "third": {"300 K": 1.3e-05, "600 K": 0.012, "900 K": 0.15}}, "undoped_carriers_of_each_sign_per_cm3": {"300 K": 50000000000000.0, "600 K": 4.9e+16, "900 K": 7e+17}, "fermi_level_below_the_valence_band_top_eV": {"300 K": [-0.07, -0.01, 0.08, 0.26], "600 K": [-0.22, -0.1, 0.04, 0.23], "900 K": [-0.37, -0.22, -0.03, 0.2]}, "conductivity_mass_in_electron_masses": {"300 K": [0.68, 0.69, 0.75, 0.85], "600 K": [0.77, 0.77, 0.8, 0.9], "900 K": [0.85, 0.86, 0.87, 0.97]}, "seebeck_mass_in_electron_masses": {"300 K": [0.94, 1.0, 1.3, 2.1], "600 K": [1.4, 1.4, 1.5, 2.1], "900 K": [1.7, 1.7, 1.8, 2.1]}, "highest_power_factor_over_relaxation_time_1e10_W_per_m_K2_s": {"300 K": 12, "600 K": 40, "900 K": 66}, "doping_at_that_power_factor_per_cm3": {"300 K": 1e+21, "600 K": 1e+21, "900 K": 1e+21}, "seebeck_coefficient_at_that_power_factor_microvolt_per_K": {"300 K": 61, "600 K": 112, "900 K": 151}, "with_a_coefficient_of_at_least_100_microvolt_per_K": {"highest_power_factor_over_relaxation_time_1e10_W_per_m_K2_s": {"300 K": 9.7}, "doping_at_that_power_factor_per_cm3": {"300 K": 3e+20}, "seebeck_coefficient_at_that_power_factor_microvolt_per_K": {"300 K": 101}}, "gap_of_these_bands_eV": 0.57}, "ground_state": {"method": "r²SCAN+rVV10", "program": "dft", "energy_above_hull_meV_per_atom": 24, "magnetic_order": "none"}, "notes_on_the_results": {"notes": ["The bands are r²SCAN's, corrected by a fit to HSE06's own levels at 50 k-points. Near the edges the fit misses a point that is left out of it by about 12 meV, on average.", "The bands have a gap of 0.57 eV, against a gap of 0.12 eV in r²SCAN with spin–orbit coupling. HSE06 was made self-consistent on a thin k-mesh, which can widen a narrow gap by about 0.05 eV.", "Within 0.3 eV of their top, the valence bands have maxima at Γ (one valley), at a point near k = (0, 0, 0.03) (2 valleys, in one spin–orbit branch, 0.05 eV lower), at the zone-boundary point k = (1, 0, −0.5) (one valley, 0.26 eV lower) and at Γ (one valley, in one spin–orbit branch, 0.28 eV lower). Here k is in the reciprocal axes of the conventional cell. Near the valence band's top the fit misses one of HSE06's own levels by 40 meV, so a valley there may be only the fit's, and the holes' masses and coefficients may be well off. Valleys with a barrier of under 15 meV between them count as one. Where the coupling parts the spins, a valley that is named for a point may lie beside it.", "The undoped crystal's own electrons and holes change the coefficient by 10 μV/K or more up to 10¹⁸ per cm³ at 600 K and up to 10¹⁹ at 900 K, and the second set's often at heavier doping and lower temperature too. Those values, of which some even have their sign reversed, hang on the gap, and on giving electrons and holes the same relaxation time.", "The highest power factor is sought among the dopings of 10¹⁷ to 10²¹ per cm³ that give the coefficient the carriers' own sign, and leave the Fermi level within 0.5 eV of the gap. At 300, 600 and 900 K it is still rising at one of those limits. At 300 K its coefficient is under 100 μV/K in size, so the carriers' own conduction of heat would leave a poor thermoelectric."]}, "run_times": {"this_property": ["r²SCAN single point, 2 runs (8 atoms): 13 s (45 k-points) and 33 s (180 k-points) on 4 vCPUs (AMD EPYC).", "r²SCAN single point with band energies (8 atoms, 120 k-points, bands at 172 k-points): 24 s on 16 vCPUs (AMD EPYC).", "r²SCAN single point with band energies (8 atoms, 120 k-points, bands at 5 k-points): 25 s on 4 vCPUs (AMD EPYC).", "r²SCAN+SOC single point with band energies, 9 runs (8 atoms, 100 k-points): from 16 s (bands at 6 k-points) to 95 s (bands at 78 k-points) on 16 vCPUs (AMD EPYC), summing to 6.7 min.", "Gaussian-process model of a hybrid's correction to the bands, 4 runs: 2 to 3 s each on 4 vCPUs (AMD EPYC), summing to 9 s.", "HSE06+SOC single point with band energies, 3 runs (8 atoms, 16 k-points, light settings): from 3.1 min (bands at 12 k-points) to 4.5 min (bands at 18 k-points) on 16 vCPUs (AMD EPYC), summing to 11 min.", "BoltzTraP2, band interpolation and Boltzmann transport (8 atoms, 8 bands, 350 irreducible k-points): 18 s on 4 vCPUs (AMD EPYC).", "BoltzTraP2, band interpolation and search for valleys (8 atoms, 8 bands, 350 irreducible k-points): 18 s on 4 vCPUs (AMD EPYC).", "Together these used 5.0 vCPU-hours."]}}